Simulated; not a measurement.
{"formula": "Cs2ZnCoO4", "space_group": "Fddd", "property": "refractive index and optical absorption", "method": {"name": "r²SCAN+U by independent particles, moved to HSE06's gap, without excitons, local fields, phonons or spin–orbit coupling", "program": "dft", "known_error": "We have no test on magnets, and in our tests on 54 other crystals with direct gaps over 1.2 eV, it missed the refractive index measured below the gap by 3% on average."}, "notes": ["In a magnet one shift for all transitions is crude, and those within an ion's own shell, which colour many such crystals, are missing.", "The onsets share the error of HSE06's gap. In our tests on 44 magnetic insulators of 3d metals, HSE06 missed the measured gap, mostly an edge of absorption, by 0.7 eV on average, and was usually too wide.", "The remaining notes are on the crystal's structure and ground state.", "In our tests on oxides, the gap in r²SCAN with a U missed measured ones by 0.5 eV on average, and was about as often too wide as too narrow.", "r²SCAN+U can choose the wrong magnetic order, or give one to a crystal that really has none."], "caution": "Some of these results are doubtful; see the notes after them.", "values": {"refractive_index_at_long_wavelengths": 1.83, "electronic_permittivity": 3.35, "refractive_index_at_589_nm": 1.91, "refractive_index_at_589_nm_by_polarisation": {"along a": 2.07, "along b": 1.85, "along c": 1.81}, "birefringence_at_long_wavelengths": 0.203, "birefringence_at_589_nm": 0.264, "abbe_number": 11, "onset_of_direct_absorption_at_1_per_μm_eV": 3.06, "onset_above_band_gap_eV": 0.07, "onset_of_direct_absorption_at_10_per_μm_eV": 3.39, "direct_absorption_at_589_nm_per_μm": 0, "efficiency_of_an_ideal_solar_cell_0.5_μm_thick_by_direct_absorption_percent": 3.6}, "structure": {"origin_choice": 2, "cell": {"a": 5.029, "b": 12.273, "c": 21.525}, "sites": [["Cs", "16g", 0.125, 0.125, 0.2988], ["Zn", "8a", 0.125, 0.125, 0.125], ["Co", "8b", 0.125, 0.125, 0.625], ["O", "32h", 0.1037, 0.2917, 0.8303]], "relaxed_in": "r²SCAN+U (U = 2.3 eV on Co)", "starting_structure": "a calculated one from the Alexandria database"}, "ground_state": {"method": "r²SCAN+U", "program": "dft", "energy_above_hull_meV_per_atom": 114, "magnetic_order": "antiferromagnetic", "kind_of_order_is_decided_in_this_method": false}, "notes_on_the_results": {"notes": ["Every transition is moved up by 1.29 eV, which makes the least direct gap 3.03 eV, as in HSE06. The band gap in HSE06 is 3.00 eV, and without phonons nothing is absorbed between the two.", "The transition across r²SCAN+U's least direct gap is weak: its Kane energy 2|p|²/m is 0.01 eV, as a mean over polarisations (0.00 along a, 0.03 along b and 0.00 along c). The first transition at that point whose mean Kane energy is 1 eV or more lies 2.78 eV higher.", "Some polarisation reaches 1 per μm at 3.03 eV, and at 3.24 eV all of them do, a spread of 0.21 eV. By axis, it is first reached at 3.24 eV along a, 3.03 eV along b and 3.20 eV along c. In between, the strongest absorption falls back to 1.9 per μm, at 3.14 eV.", "Up to 10 eV, the mean ε₂, smoothed by 0.1 eV, has 6 peaks, of which the lowest in energy and the most prominent are 2.7 at 3.5 eV, 2.2 at 4.2 eV, 1.6 at 5.1 eV and 3.1 at 5.9 eV.", "Sunlight (AM1.5G) offers 1.9 mA/cm² above the band gap of 3.00 eV, of which a film 500 nm thick on a mirror, with no reflection at its front, absorbs 1.4. With only the radiative loss of a perfect absorber with that gap, a film's efficiency would be 3.6%.", "The order of its spins splits polarisations that the given structure makes alike, so the spread of the onsets is unsure, and the birefringence may owe something to that order."]}, "run_times": {"this_property": ["HSE06 single point with band energies (32 atoms, 12 k-points, bands at 6 k-points, spin-polarised): 88 s on 32 vCPUs (Intel Xeon).", "r²SCAN+U single point with independent-particle optics (32 atoms, 80 k-points, 288 bands, k·p interpolation between the k-points, spin-polarised): 5.9 min on 16 vCPUs (Intel Xeon).", "r²SCAN+U single point with independent-particle optics (32 atoms, 80 k-points, 1 k-point for the optics, 72 empty bands, spin-polarised): 2.1 min on 16 vCPUs (Intel Xeon).", "Together these used 2.9 vCPU-hours."]}}